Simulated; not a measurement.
{"formula": "KSn(C2O4)F", "space_group": "P2_1/c", "property": "orbital make-up of the electronic states", "method": {"name": "r²SCAN+rVV10, with Löwdin's projections of the states", "program": "our DFT code", "known_error": "In our tests on 61 crystals, our DFT code and VASP agreed within 0.05 eV on a centre and 1 point on a share nine times in ten, but another choice of orbitals often changes a share by 10 to 60% of itself, and typically moves a centre by 0.1 eV, or by 0.3 for an early metal's d and 0.7 for a metal's p."}, "notes": ["Our DFT code projects the states on free atoms' orbitals, made orthogonal by Löwdin's method, and our own script averages over energy, so counts and shares are approximate.", "A shell's centre is the mean energy of the middle 80% of its filled states, over all its element's atoms, and its marks are the means around their 10% and 90% points. Its count includes its share of the bonds, so a formally empty shell has one too.", "Energies are from the valence-band top, and states are counted down to −12 eV, or −17 for K 3p and Sn 5s. A shell may have gaps between its marks, so its centre is a mean and needn't be a level. Weight in a distant band can pull a mark far out, and the centre too.", "The shares of the highest filled and the lowest empty state are means over any states that are degenerate with them. Those within 0.3 eV can differ, since a flatter band nearby can outweigh that state.", "The rest of the states lies in shells that aren't named, such as most elements' outer s, or in no orbital, as between the atoms. Most metals' empty p shells aren't projected on, so their neighbours' counts and shares take in part of that weight.", "These states are calculated without spin–orbit coupling, which would split Sn 5p.", "The remaining notes are on the crystal's structure and ground state.", "The gap in r²SCAN+rVV10 is typically 20 to 30% too narrow, by our tests."], "caution": "Some of these results are doubtful; see the notes after them.", "structure": {"cell": {"a": 7.683, "b": 9.52, "c": 7.6, "beta": 112.05}, "sites": [["K", "4e", 0.1159, 0.3218, 0.416], ["Sn", "4e", 0.3512, 0.6839, 0.4534], ["C", "4e", 0.256, 0.517, 0.0513], ["C", "4e", 0.2929, 0.502, 0.8649], ["O", "4e", 0.2307, 0.0873, 0.6334], ["O", "4e", 0.2572, 0.6448, 0.1071], ["O", "4e", 0.3248, 0.1139, 0.3125], ["O", "4e", 0.2877, 0.6188, 0.7782], ["F", "4e", 0.0764, 0.627, 0.3664]], "relaxed_in": "r²SCAN+rVV10", "starting_structure": "a measured one from the Crystallography Open Database"}, "values": {"filled_shells": {"K 3p": {"electrons_per_atom": 6.0, "centre_eV": -11.82, "lower_mark_eV": -11.9, "upper_mark_eV": -11.6}, "Sn 5s": {"electrons_per_atom": 1.7, "centre_eV": -3.52, "lower_mark_eV": -8.6, "upper_mark_eV": -0.3}, "Sn 5p": {"electrons_per_atom": 1.1, "centre_eV": -3.39, "lower_mark_eV": -8.3, "upper_mark_eV": -0.4}, "C 2p": {"electrons_per_atom": 1.9, "centre_eV": -7.13, "lower_mark_eV": -11.5, "upper_mark_eV": -3.5}, "O 2p": {"electrons_per_atom": 4.7, "centre_eV": -4.1, "lower_mark_eV": -8.0, "upper_mark_eV": -1.3}, "F 2p": {"electrons_per_atom": 5.7, "centre_eV": -3.74, "lower_mark_eV": -5.5, "upper_mark_eV": -2.7}}, "shares_within_0.3_eV_of_the_valence_band_top_percent": {"Sn 5s": 38, "O 2p": 37, "Sn 5p": 15, "F 2p": 4, "C 2p": 2, "the rest": 4}, "shares_within_0.3_eV_of_the_conduction_band_bottom_percent": {"O 2p": 43, "C 2p": 42, "Sn 5p": 8, "Sn 5s": 1, "F 2p": 1, "the rest": 5}, "shares_of_the_highest_filled_state_percent": {"Sn 5s": 43, "O 2p": 31, "Sn 5p": 18, "F 2p": 4, "C 2p": 1, "the rest": 3}, "shares_of_the_lowest_empty_state_percent": {"C 2p": 41, "O 2p": 40, "Sn 5p": 13, "the rest": 6}}, "ground_state": {"method": "r²SCAN+rVV10", "program": "our DFT code", "energy_above_hull_meV_per_atom": 126, "magnetic_order": "none"}, "notes_on_the_results": {"notes": ["What a shell has below the lowest energy that is counted, as in the 2s bands of N, O and F, is left out, so its count can be short. That limit may run through a band here, so the marks and centres of C 2p may depend on it.", "The highest energy at which K 3p holds most of the states is −11.66 eV, with no empty range between that and the next filled states.", "The remaining notes are on the crystal's structure and ground state.", "Its volume ends 7% smaller than in the measured structure from which it began. The calculation leaves out thermal and zero-point expansion."]}, "run_times": {"this_property": ["Our DFT code, r²SCAN+rVV10 single point with density of states (36 atoms, 48 k-points, 384-point k-mesh for the density of states): 97 s on 16 vCPUs (AMD EPYC)."]}}